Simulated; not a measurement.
{"formula": "Rh2PdSn", "space_group": "Fm-3m", "property": "magnetic ordering temperature, exchange couplings and magnons", "method": {"name": "r²SCAN linear response, with a classical Monte Carlo", "program": "The DFT code and UppASD 6.0.2"}, "notes": ["The spins are turned slightly, with all the electrons free to relax, and the energy is mapped on E = −Σ J e·e over pairs of unit vectors, so a positive J favours parallel spins.", "The Curie–Weiss temperature is much rougher than an ordering temperature, and can have the wrong sign where couplings compete.", "A coupling's neighbours are the number of such pairs that an atom of its first site has, on average.", "The values leave out spin–orbit coupling.", "The remaining notes are on the crystal's structure and ground state.", "The magnetic orders were compared without spin–orbit coupling, which is strong on Rh, and can change which is lowest."], "caution": "Some of these results are doubtful; see the notes after them.", "values": {"curie_temperature_K": 121, "mean_field_temperature_K": 143, "curie_weiss_temperature_K": 143, "model_keeps_the_order": true, "magnon_bandwidth_meV": 275, "spin_wave_stiffness_meV_Å2": 606, "exchange_stiffness_pJ_per_m": 2.9, "mean_spins_with_what_they_induce_μB": {"Rh": 0.37}, "chief_couplings": [{"pair": "Rh–Rh", "distance_Å": 3.14, "neighbours": 6, "J_meV": 4.12}, {"pair": "Rh–Rh", "distance_Å": 4.44, "neighbours": 12, "J_meV": 0.6}, {"pair": "Rh–Rh", "distance_Å": 5.44, "neighbours": 4, "J_meV": -0.34}, {"pair": "Rh–Rh", "distance_Å": 5.44, "neighbours": 4, "J_meV": 0.12}, {"pair": "Rh–Rh", "distance_Å": 6.28, "neighbours": 6, "J_meV": 0.24}, {"pair": "Rh–Rh", "distance_Å": 7.69, "neighbours": 24, "J_meV": 0.09}, {"pair": "Rh–Rh", "distance_Å": 9.93, "neighbours": 24, "J_meV": 0.08}]}, "structure": {"cell": {"a": 6.281}, "sites": [["Rh", "8c", 0.25, 0.25, 0.25], ["Pd", "4a", 0, 0, 0], ["Sn", "4b", 0.5, 0.5, 0.5]], "relaxed_in": "r²SCAN", "starting_structure": "a calculated one from the Alexandria database"}, "ground_state": {"method": "r²SCAN", "program": "dft", "energy_above_hull_meV_per_atom": 89, "magnetic_order": "ferromagnetic"}, "notes_on_the_results": {"notes": ["In this calculation it is a metal. The moment on Pd (0.15 μB) counts as induced, and not as a spin. Induced moments are by Hirshfeld's partitioning.", "All of one atom's couplings add up to: Rh +37.0 meV. The model fades them out between 12 and 24 Å, and each sum is of the faded ones, though the chief couplings are given whole.", "In the model this order is stable against every small turn, so no spiral, canting or other order lies lower.", "Moments this small change their size as they turn, which the model leaves out, so the temperatures may be wrong by a factor of two or more.", "The magnons are from linear spin-wave theory without anisotropy. The higher magnons would be broadened by the electrons' spin flips. The model holds these small moments at a fixed size, so its magnons may be far off.", "The response is on a k-mesh of 1,331 points, with a smearing of 0.1 eV.", "A metal's distant couplings converge slowly. In our test on 142 metals of up to 16 atoms, by the force theorem, a k-mesh 1.5 times as fine, with the couplings faded out by 36 Å, changed the mean-field temperature by a median 1%. It changed those stiffnesses and magnon speeds that we would give as values by a median 3%, and one in ten by over 14%, and it reversed the order's stability against small turns in 9 of the metals.", "The remaining notes are on the crystal's structure and ground state.", "DFT often gives a metal weak moments that the real one lacks, so this one's may not be real."]}, "run_times": {"this_property": ["r²SCAN single point (4 atoms, 6×6×6 k-mesh, spin-polarised, light settings): 9 s on 4 vCPUs (Intel Xeon).", "r²SCAN single point with exchange couplings (4 atoms, 11×11×11 k-mesh, spin-polarised): 3.8 min on 4 vCPUs (Intel Xeon).", "UppASD, classical Heisenberg Monte Carlo temperature scan with the model's ground state and spin waves (2 spins and 1,862 couplings per cell, supercells of some thousands of spins): 6.5 min on 4 vCPUs (AMD EPYC).", "Together these used 42 vCPU-minutes."]}}